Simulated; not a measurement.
{"formula": "SrAc2H4S2", "space_group": "I4/mmm", "property": "spin–orbit splittings at the band edges", "method": {"name": "r²SCAN with spin–orbit coupling", "program": "dft", "known_error": "In our tests on 11 semiconductors with no atom heavier than tellurium, r²SCAN's split-off energies were typically 5% under the measured ones (in Carrier and Wei, arXiv:cond-mat/0403409), while its gaps are usually too narrow, and its spin splittings have had only one test against measurement (Sakano et al., arXiv:1205.3005)."}, "notes": ["The bands, and so the gap, were made self-consistent with spin–orbit coupling, with no atom moved.", "The crystal has an inversion, which with time reversal keeps every level twofold, so no band's spins are split.", "Coordinates of k are in the reciprocal axes of the conventional cell.", "The remaining notes are on the crystal's structure and ground state.", "The gap in r²SCAN is typically 20 to 30% too narrow, by our tests."], "values": {"r²SCAN_gap_without_the_coupling_eV": 1.72, "r²SCAN_gap_with_the_coupling_eV": 1.71, "valence_top_at": "Γ", "conduction_bottom_at": "zone-boundary point k = (0.5, 0.5, 0)", "valence_spin_splitting_meV": 0, "valence_spin_splitting_coefficient_α_eV_Å": 0, "conduction_spin_splitting_meV": 0, "conduction_spin_splitting_coefficient_α_eV_Å": 0}, "structure": {"cell": {"a": 4.202, "c": 19.559}, "sites": [["Sr", "2a", 0, 0, 0], ["Ac", "4e", 0, 0, 0.3465], ["H", "8g", 0, 0.5, 0.0714], ["S", "4e", 0, 0, 0.1904]], "relaxed_in": "r²SCAN", "starting_structure": "a calculated one, made by putting other elements into a structure from the Materials Project or the Crystallography Open Database and relaxing it with the learned potential PET-OMat"}, "ground_state": {"method": "r²SCAN", "program": "dft", "energy_above_hull_meV_per_atom": 50, "magnetic_order": "none"}, "notes_on_the_results": {"notes": ["Without the coupling, neither edge is a threefold level that lies clear of the other bands, so no split-off energy is given."]}, "run_times": {"this_property": ["r²SCAN+SOC single point with band energies (9 atoms, 64 k-points, with a search for the band edges over many further k-points): 41 s on 16 vCPUs (Intel Xeon)."]}}